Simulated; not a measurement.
{"formula": "HgCd3Se4", "space_group": "Pmn2_1", "property": "point defect", "of": {"defect": "Cd on Hg's site"}, "method": {"name": "r²SCAN+rVV10 supercell at one k-point, searched from several starting structures in PBEsol, corrected for its size, and set against HSE06's band edges", "program": "VASP 6.6.1, with our DFT code for the band edges and the permittivity, and pydefect 0.10.1 for the correction"}, "notes": ["Charges from +2 to −2 were calculated, in a supercell of 48 atoms whose images lie 10.3 Å apart. There, at one mean-value k-point, away from Γ, VASP relaxed 17 defect structures with PBEsol, and then, with r²SCAN+rVV10, the best at each charge that the defect held. A relaxation stops, often at its first step in the second functional, once it is predicted to gain under 4 meV more in the first or 8 meV in the second, and that gain is counted. One that runs out of steps may have up to 50 meV left. The size correction (after Kumagai and Oba) uses a static permittivity of 11.6 to 12.4 by axis.", "An electron that might trap itself beside it wasn't sought. Only the nearest neighbours are listed, so longer bonds may be left out.", "The remaining notes are on the crystal's structure and ground state.", "Without spin–orbit coupling, a narrow gap in r²SCAN+rVV10 of a compound of Sb, Te, Hg or Tl can be too wide as well as too narrow.", "With spin–orbit coupling a gap in r²SCAN+rVV10 is usually too narrow, so it needn't be nearer the real one than the gap without."], "caution": "Some of these results are doubtful; see the notes after them.", "values": {"host_band_gap_eV": 1.14, "stable_charges": [0], "transition_levels": [], "formation_energy_with_fermi_level_at_valence_band_top_eV": {"0": -0.09}, "formation_energy_with_fermi_level_in_mid_gap_eV": -0.09, "growth_for_these_energies": {"favours_the_defect": "most", "chemical_potentials_from_elements_at_0_K_eV": {"Cd": -1.45, "Hg": -0.51}, "in_equilibrium_with": ["the phases into which the crystal would decompose, in its place", "solid CdSe from the Materials Project", "solid HgSe from the Materials Project"]}}, "structure": {"cell": {"a": 8.643, "b": 7.488, "c": 7.061}, "sites": [["Hg", "2a", 0, 0.1661, 0], ["Cd", "2a", 0, 0.8335, 0.5008], ["Cd", "4b", 0.25, 0.6665, 0.0006], ["Se", "2a", 0, 0.1665, 0.6222], ["Se", "2a", 0, 0.8311, 0.1261], ["Se", "4b", 0.2485, 0.6658, 0.626]], "relaxed_in": "r²SCAN+rVV10", "starting_structure": "a calculated one from the Alexandria database"}, "ground_state": {"method": "r²SCAN+rVV10", "program": "our DFT code", "energy_above_hull_meV_per_atom": 11, "magnetic_order": "none"}, "notes_on_the_results": {"notes": ["Aligned by the mean electrostatic potential, HSE06's valence-band top lies 0.26 eV below r²SCAN+rVV10's, and its conduction-band bottom 0.26 eV above r²SCAN+rVV10's, whose gap is 0.62 eV with the supercell's settings. These values leave out spin–orbit coupling, which narrows the ground state's gap by 0.11 eV. Unless it is said below, a deep level stays put while those edges move, so its depth changes by that edge's shift.", "The defect is neutral at every Fermi level, with no level in the gap.", "At a charge of 0, it has 4 Se at 2.65 Å, where Hg had 4 Se at 2.66 Å.", "These energies put the crystal 11 meV per atom above its competing phases of other formulas, which is within the functional's error, so it is taken as level with them, which narrows the chemical potentials' range or fixes them.", "With the Fermi level at the valence-band top, the formation energy is 1.38 eV at a charge of +2. By these runs that charge is never stable, and in a larger cell the defect may not keep it.", "When neutral it costs about nothing, so it mixes freely with the host.", "Another form of this crystal is 1 meV per atom lower, so this one may be unstable to a distortion that this supercell can't hold.", "The remaining notes are on the crystal's structure and ground state.", "The ground state's band edges weren't searched for again with spin–orbit coupling, so its gap with that may be too wide."], "on_the_method": {"known_error": "This sort of defect wasn't checked systematically, but donors' levels deeper than 0.1 eV were 0.4 eV from measured ones on average, and anion vacancies' 0.6 eV; formation energies were 0.5 eV off for Schottky and Frenkel pairs, nearly all in halides, and a like calculation of neutral oxygen vacancies was 0.8 eV off."}}, "run_times": {"this_property": ["Our DFT code, r²SCAN single point, 2 runs (16 atoms): 14 s (24 k-points) and 29 s (96 k-points) on 4 vCPUs (AMD EPYC).", "Our DFT code, r²SCAN single point with band energies (16 atoms, 54 k-points, bands at 90 k-points): 44 s on 16 vCPUs (AMD EPYC).", "Our DFT code, r²SCAN single point with band energies (16 atoms, 54 k-points, bands at 4 k-points): 20 s on 4 vCPUs (AMD EPYC).", "Our DFT code, HSE06 single point (16 atoms, 36 k-points): 2.6 min on 32 vCPUs (AMD EPYC).", "Our DFT code, r²SCAN single point with band energies (16 atoms, 54 k-points, bands at 4 k-points): 40 s on 4 vCPUs (AMD EPYC).", "Our DFT code, r²SCAN DFPT Γ-point phonons, permittivity and Born charges with their ground state (16 atoms, 96 k-points, further k-points of its own for the field's response): 5.3 min on 16 vCPUs (AMD EPYC).", "pydefect, finite-size charge corrections, 14 runs: 2 to 3 s each on 4 vCPUs (AMD EPYC), summing to 29 s.", "Its runs, timed or not, include those on the perfect crystal, and any on an element, but not those behind its hull of competing phases."]}}